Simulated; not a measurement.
{"material": "amorphous SiO₂/largely crystalline HfO₂ with an oxide layer of Mg, at 10.9×10¹⁴ cations/cm²", "family": "thinner and thicker dipole layers between amorphous silica and largely crystalline hafnia", "design": {"dopant": "Mg", "codopant": null, "share": 50, "cations": 12}, "added_cations_1e14_per_cm2": {"Mg": 10.88}, "method": "Learned potentials made this structure. NEP89 quenched the two films, and PET-MAD relaxed them, and then, with every mass set to 25 u, melted the middle of the stack at 5000 K, held it at 3200 K for 4.5 ps, cooled it to 1400 K in 9 ps and then to 100 K, and relaxed it. r²SCAN at 500 eV (PAW, Γ point, dipole correction) then relaxed it for up to 12 steps, towards 0.12 eV/Å. Atoms tagged 0 stayed where the potentials put them, and those tagged 2 moved as one body. The undoped stacks' and crystalline oxides' values were calculated beforehand in the DFT code, with the same PAW files. A threshold shift is the vacuum step of a blank, which is the same stack with a layer of HfO₂, less this stack's. The blank's layer has as many cations as this one. What HSE06 adds to the blank is taken from a blank with eight. No cell was tested for whether bonds still join the silica to the hafnia.", "check_against_measurements": "At this dose the method failed its check. With La, Al and Y, mean shifts from the blank were 0.37 V off, where predicting no shift gives 0.29, though the three came out in the measured order. From the stack with no layer, which wasn't the check's zero, they were 0.20 V off. The measured values were interpolated or scaled from other doses, and the other elements and quantities are unchecked at this one. Measured with Mg alone, in other stacks: −0.2 V (Ritzenthaler et al., ICICDT 2015) and −0.5 V (Sato et al., VLSI Symposium 2008), both at unknown doses.", "limits": "There is no silicon channel, gate metal or fixed charge, and the layer was put at the interface by hand. The potentials have no explicit long-range electrostatics. PET-MAD's energies favour large dipoles more than r²SCAN's do, so it probably exaggerates differences between layers. The slab's free faces can set its gap. The melt's height is fixed by an assumed volume for each oxide, which the added thickness mostly repeats.", "note": "This is one small glass. Its step scatters from glass to glass by 0.6 to 1.2 V, depending on the layer, so only the mean of many is a prediction. A state's shares are as the DFT code divides it among the atoms, and another division would give other shares.", "zero_of_the_shifts": "The blank only adds HfO₂ to HfO₂, which should shift nothing, yet its vacuum step lies 0.41 ± 0.05 V from that of the stack with no layer, for an unknown cause. So the zero of these shifts is unsure by about that much, and those from the blank were mostly more negative than the measured ones.", "threshold_shift_of_all_cells_V": {"mean": -0.498, "standard_error": 0.091, "cells": 128, "mean_from_the_stack_with_no_layer": -0.088}, "r2SCAN": {"vacuum_step_hafnia_less_silica_eV": -1.999, "slab_gap_eV": 3.638, "highest_filled_state_shares": {"O": 0.95, "Si": 0.04, "Hf": 0.0, "Mg": 0.02}, "lowest_empty_state_shares": {"O": 0.4, "Si": 0.0, "Hf": 0.6, "Mg": 0.0}, "threshold_shift_V": 0.343, "largest_force_left_eV_per_angstrom": 0.105, "dopants": {"Mg": {"effective_coordination_number": 4.28, "oxygen_bond_angstrom": 2.013, "share_of_its_oxygens_on_Si": 0.59, "share_of_its_oxygens_on_Hf": 0.54}}, "Si_O_Si_bridges": 38, "oxygens_on_one_Si": 20, "O_O_bonds": 0}, "structure_from_the_learned_potentials": {"cell_angstrom": [10.5, 10.5, 29.0], "elements": "O Si O O Si O O O O O O O Si Si O O Si Si O O Si O O O O O O Si Si O Si Si O Si Si Si O Si O O O Si Si O O O O O Si Si O O Si Si O O O O O O Si O O O O Si O O O O Si O O O O Hf O O Hf O O O O O O O Hf O O O O O O Hf O O O O Hf O O O Hf Hf O O Hf Hf O O O O O O O O Hf O Hf O Hf Hf O Hf O Hf O Hf O Hf Hf O Hf O O Hf O Hf Hf O O Hf O Hf Mg O Mg O Mg O Mg Mg O Mg O O O O Mg O Mg O Mg O Mg Mg O Mg", "tags": "111010100010011100000100100111111011000101011111000100100001010010110010122222112211112221212122112212111122211111121222122221212111212122211211111111111111111111111111", "positions_angstrom": [[2.118, 5.07, 10.213], [2.366, 5.571, 14.147], [4.026, 9.377, 10.67], [10.174, 3.996, 5.352], [10.323, 9.552, 16.296], [6.128, 1.006, 5.83], [5.554, 1.414, 10.293], [4.032, 7.667, 8.453], [0.287, 7.834, 7.668], [8.171, 8.088, 8.017], [4.894, 8.592, 12.967], [9.475, 1.37, 5.743], [5.433, 10.312, 6.724], [3.454, 4.368, 9.669], [9.922, 8.715, 10.006], [9.65, 0.111, 11.767], [9.619, 8.668, 8.417], [2.504, 10.096, 6.985], [2.319, 4.42, 5.73], [2.261, 8.677, 6.183], [0.765, 8.012, 6.123], [6.968, 7.081, 10.051], [1.303, 0.606, 6.613], [10.314, 9.224, 5.512], [8.951, 8.237, 12.476], [5.412, 8.695, 6.406], [7.575, 3.194, 5.654], [1.689, 6.328, 11.115], [5.302, 8.438, 14.491], [4.761, 5.16, 10.233], [8.747, 4.013, 11.245], [8.363, 1.021, 11.377], [9.865, 4.059, 10.04], [4.936, 7.294, 7.149], [5.89, 4.807, 11.356], [4.542, 2.249, 11.277], [6.409, 2.52, 7.956], [6.594, 1.3, 9.017], [6.242, 6.45, 7.596], [3.416, 2.869, 10.305], [8.523, 5.543, 8.576], [10.158, 9.039, 11.594], [10.264, 0.127, 6.397], [8.006, 1.096, 9.776], [2.322, 7.642, 10.365], [3.215, 6.435, 15.223], [7.251, 4.262, 10.615], [6.08, 7.153, 15.181], [9.132, 2.937, 6.06], [0.816, 5.0, 5.984], [6.099, 10.469, 8.207], [1.047, 8.918, 12.356], [6.217, 2.586, 6.331], [9.75, 4.507, 8.449], [8.717, 6.69, 14.856], [9.269, 3.171, 7.664], [0.504, 5.069, 7.582], [4.152, 6.164, 6.272], [0.719, 6.55, 5.42], [5.278, 3.457, 12.086], [3.755, 4.588, 6.503], [7.179, 0.294, 12.237], [2.544, 9.824, 8.578], [3.454, 4.271, 8.067], [4.117, 1.245, 12.46], [7.463, 6.754, 8.589], [0.868, 8.334, 16.195], [8.735, 2.516, 11.888], [3.888, 0.28, 6.583], [4.923, 3.544, 6.004], [3.269, 8.66, 9.476], [9.679, 10.195, 7.859], [3.016, 4.112, 14.166], [2.755, 2.465, 21.628], [0.03, 2.457, 21.823], [4.159, 7.706, 22.118], [2.788, 0.708, 23.579], [8.039, 0.709, 23.58], [4.932, 5.967, 19.088], [0.765, 5.659, 14.6], [0.023, 5.953, 21.827], [8.033, 4.208, 23.594], [6.763, 3.526, 18.962], [3.418, 9.798, 17.64], [9.425, 9.264, 17.682], [5.512, 5.139, 17.381], [9.406, 4.204, 22.119], [2.783, 4.205, 23.589], [0.349, 0.702, 23.638], [6.669, 6.964, 19.454], [2.747, 5.951, 21.631], [3.103, 6.404, 18.213], [7.997, 5.951, 21.633], [8.467, 6.089, 19.377], [8.006, 2.467, 21.633], [0.03, 9.452, 21.819], [2.483, 6.343, 12.628], [1.41, 8.142, 19.626], [1.497, 2.456, 23.211], [8.036, 7.704, 23.584], [5.469, 1.929, 17.267], [5.595, 7.711, 23.648], [6.824, 3.454, 16.86], [9.901, 5.796, 16.228], [8.108, 1.952, 17.373], [4.44, 4.215, 19.998], [4.159, 4.208, 22.118], [6.748, 2.459, 23.215], [5.276, 9.456, 21.827], [6.355, 9.225, 17.677], [6.264, 4.094, 15.061], [8.24, 6.606, 17.356], [0.431, 0.571, 16.31], [1.456, 4.304, 20.075], [3.504, 1.181, 15.609], [0.345, 7.705, 23.643], [4.818, 0.015, 16.472], [5.599, 0.708, 23.641], [9.411, 7.702, 22.115], [5.592, 4.208, 23.647], [6.095, 9.475, 19.726], [4.165, 0.71, 22.115], [2.784, 7.704, 23.586], [6.743, 5.957, 23.219], [5.28, 2.46, 21.826], [8.426, 2.308, 19.364], [5.273, 5.959, 21.832], [10.388, 9.463, 19.454], [2.754, 9.455, 21.63], [1.566, 6.138, 19.432], [7.617, 8.222, 16.333], [9.045, 4.239, 20.017], [1.496, 9.452, 23.211], [4.396, 0.393, 19.991], [8.006, 9.455, 21.631], [1.481, 2.413, 19.718], [0.342, 4.203, 23.645], [9.416, 0.704, 22.113], [6.746, 9.456, 23.213], [9.376, 0.616, 20.084], [10.424, 2.515, 18.509], [1.492, 5.952, 23.215], [1.414, 0.272, 19.236], [5.041, 2.293, 19.241], [2.941, 9.454, 19.577], [6.73, 0.902, 19.626], [5.336, 10.199, 11.791], [4.075, 8.891, 15.422], [2.964, 8.518, 12.225], [9.334, 7.724, 20.045], [10.062, 6.595, 13.242], [7.42, 5.284, 14.031], [9.028, 4.053, 16.164], [4.884, 5.453, 15.539], [6.447, 9.594, 14.927], [0.164, 6.455, 11.402], [3.042, 2.285, 18.517], [0.027, 5.908, 18.182], [7.831, 6.833, 11.644], [9.022, 9.41, 15.284], [2.209, 0.872, 17.228], [6.269, 5.87, 12.501], [9.855, 2.239, 16.689], [4.447, 8.036, 19.948], [2.763, 7.897, 16.549], [3.715, 2.349, 14.077], [8.802, 5.089, 12.493], [8.12, 9.718, 13.574]]}, "structure_after_r2SCAN": {"cell_angstrom": [10.5, 10.5, 29.0], "elements": "O Si O O Si O O O O O O O Si Si O O Si Si O O Si O O O O O O Si Si O Si Si O Si Si Si O Si O O O Si Si O O O O O Si Si O O Si Si O O O O O O Si O O O O Si O O O O Si O O O O Hf O O Hf O O O O O O O Hf O O O O O O Hf O O O O Hf O O O Hf Hf O O Hf Hf O O O O O O O O Hf O Hf O Hf Hf O Hf O Hf O Hf O Hf Hf O Hf O O Hf O Hf Hf O O Hf O Hf Mg O Mg O Mg O Mg Mg O Mg O O O O Mg O Mg O Mg O Mg Mg O Mg", "tags": "111010100010011100000100100111111011000101011111000100100001010010110010122222112211112221212122112212111122211111121222122221212111212122211211111111111111111111111111", "positions_angstrom": [[2.127, 5.048, 10.196], [2.409, 5.504, 14.032], [4.014, 9.377, 10.647], [10.174, 3.996, 5.352], [10.456, 9.522, 16.122], [6.128, 1.006, 5.83], [5.555, 1.379, 10.277], [4.032, 7.667, 8.453], [0.287, 7.834, 7.668], [8.171, 8.088, 8.017], [5.019, 8.514, 12.828], [9.475, 1.37, 5.743], [5.433, 10.312, 6.724], [3.458, 4.339, 9.66], [9.938, 8.718, 9.994], [9.658, 0.096, 11.765], [9.619, 8.668, 8.417], [2.504, 10.096, 6.985], [2.319, 4.42, 5.73], [2.261, 8.677, 6.183], [0.765, 8.012, 6.123], [6.962, 7.074, 10.048], [1.303, 0.606, 6.613], [10.314, 9.224, 5.512], [8.965, 8.221, 12.424], [5.412, 8.695, 6.406], [7.575, 3.194, 5.654], [1.701, 6.324, 11.059], [5.412, 8.359, 14.351], [4.774, 5.113, 10.228], [8.775, 3.993, 11.226], [8.388, 1.028, 11.349], [9.885, 4.048, 10.028], [4.936, 7.294, 7.149], [5.899, 4.742, 11.343], [4.527, 2.199, 11.243], [6.409, 2.52, 7.956], [6.594, 1.3, 9.017], [6.242, 6.45, 7.596], [3.411, 2.833, 10.276], [8.523, 5.543, 8.576], [10.181, 9.024, 11.569], [10.264, 0.127, 6.397], [8.019, 1.114, 9.76], [2.313, 7.644, 10.329], [3.309, 6.322, 15.1], [7.27, 4.209, 10.61], [6.183, 7.09, 15.068], [9.132, 2.937, 6.06], [0.816, 5.0, 5.984], [6.099, 10.469, 8.207], [1.063, 8.905, 12.348], [6.217, 2.586, 6.331], [9.75, 4.507, 8.449], [8.796, 6.692, 14.763], [9.269, 3.171, 7.664], [0.504, 5.069, 7.582], [4.152, 6.164, 6.272], [0.719, 6.55, 5.42], [5.281, 3.39, 12.056], [3.755, 4.588, 6.503], [7.192, 0.319, 12.199], [2.544, 9.824, 8.578], [3.454, 4.271, 8.067], [4.111, 1.168, 12.4], [7.463, 6.754, 8.589], [0.998, 8.305, 16.008], [8.788, 2.503, 11.888], [3.888, 0.28, 6.583], [4.923, 3.544, 6.004], [3.264, 8.658, 9.455], [9.679, 10.195, 7.859], [2.959, 4.01, 13.987], [2.894, 2.406, 21.443], [0.168, 2.398, 21.638], [4.298, 7.648, 21.933], [2.926, 0.649, 23.394], [8.178, 0.65, 23.395], [5.06, 5.913, 18.923], [0.823, 5.624, 14.508], [0.162, 5.894, 21.642], [8.172, 4.149, 23.409], [6.907, 3.443, 18.772], [3.565, 9.702, 17.485], [9.59, 9.216, 17.52], [5.656, 5.074, 17.239], [9.545, 4.145, 21.934], [2.922, 4.146, 23.404], [0.488, 0.643, 23.453], [6.797, 6.869, 19.293], [2.886, 5.892, 21.446], [3.233, 6.341, 18.051], [8.136, 5.892, 21.448], [8.596, 6.026, 19.22], [8.145, 2.408, 21.448], [0.169, 9.393, 21.634], [2.509, 6.333, 12.56], [1.548, 8.066, 19.505], [1.636, 2.397, 23.026], [8.175, 7.646, 23.399], [5.598, 1.836, 17.107], [5.734, 7.652, 23.463], [6.947, 3.37, 16.689], [9.983, 5.747, 16.106], [8.242, 1.856, 17.173], [4.588, 4.156, 19.818], [4.298, 4.149, 21.933], [6.887, 2.4, 23.03], [5.415, 9.397, 21.642], [6.485, 9.169, 17.529], [6.33, 4.008, 14.92], [8.38, 6.599, 17.234], [0.566, 0.532, 16.121], [1.575, 4.24, 19.928], [3.615, 1.094, 15.493], [0.484, 7.646, 23.458], [4.948, -0.07, 16.308], [5.738, 0.649, 23.456], [9.55, 7.644, 21.93], [5.731, 4.149, 23.462], [6.219, 9.445, 19.552], [4.304, 0.651, 21.93], [2.923, 7.645, 23.401], [6.882, 5.898, 23.034], [5.419, 2.401, 21.64], [8.572, 2.236, 19.156], [5.412, 5.9, 21.647], [10.545, 9.4, 19.29], [2.893, 9.396, 21.445], [1.703, 6.072, 19.268], [7.757, 8.176, 16.171], [9.181, 4.167, 19.836], [1.635, 9.393, 23.026], [4.535, 0.333, 19.81], [8.145, 9.396, 21.446], [1.601, 2.362, 19.53], [0.481, 4.144, 23.46], [9.555, 0.645, 21.928], [6.885, 9.397, 23.028], [9.548, 0.57, 19.903], [10.572, 2.464, 18.292], [1.631, 5.893, 23.03], [1.566, 0.2, 19.045], [5.165, 2.237, 19.064], [3.083, 9.372, 19.403], [6.88, 0.842, 19.457], [5.381, 10.166, 11.706], [4.168, 8.81, 15.253], [2.998, 8.511, 12.194], [9.47, 7.665, 19.865], [10.115, 6.608, 13.173], [7.511, 5.226, 13.965], [9.064, 4.027, 16.019], [4.997, 5.402, 15.411], [6.541, 9.532, 14.801], [0.173, 6.456, 11.338], [3.172, 2.237, 18.354], [0.175, 5.849, 18.016], [7.823, 6.816, 11.628], [9.134, 9.405, 15.141], [2.337, 0.777, 17.087], [6.289, 5.798, 12.489], [9.983, 2.191, 16.472], [4.581, 7.974, 19.782], [2.873, 7.827, 16.39], [3.689, 2.265, 13.978], [8.849, 5.08, 12.454], [8.193, 9.747, 13.474]]}, "run_times": ["melt and quench of 2 cells with the learned potential PET-MAD, 64 runs (168 atoms): 2,048 to 5,435 s each on 4 vCPUs (AMD EPYC, Intel Xeon).", "r²SCAN relaxation, 128 runs (168 atoms): 111 to 1,016 s each on 16 vCPUs (AMD EPYC, Intel Xeon).", "HSE06 single point, 4 runs (168 atoms): 385 to 671 s each on 16 vCPUs (AMD EPYC, Intel Xeon)."]}